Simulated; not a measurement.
{"formula": "ScMgZnAl", "space_group": "Pmmm", "property": "Bader charges", "method": {"name": "r²SCAN, with Bader's analysis of the density", "program": "our DFT code", "known_error": "In our tests on over 100 crystals, our DFT code's and VASP's mean charges of an element differed by 0.01 e in the median, and by about 0.3 e at most, in perchlorates, where our DFT code's match a calculation with all the electrons."}, "notes": ["A Bader charge is not an oxidation state: in a salt it's usually smaller, and in an alloy it also counts how the atoms share the space.", "Our own script averages the atoms' charges, and gives any maximum of the density on a bond between two like atoms of a non-metal or metalloid to those atoms.", "Electrons between the atoms, as in an electride, count as an atom's unless the density has a maximum there."], "structure": {"cell": {"a": 3.698, "b": 4.421, "c": 4.495}, "sites": [["Sc", "1a", 0, 0, 0], ["Mg", "1g", 0, 0.5, 0.5], ["Zn", "1d", 0.5, 0, 0.5], ["Al", "1f", 0.5, 0.5, 0]], "relaxed_in": "r²SCAN", "starting_structure": "a calculated one from the Alexandria database"}, "values": {"mean_charges_e": {"Sc": 1.34, "Mg": 1.48, "Zn": -1.38, "Al": -1.44}, "mean_basin_volumes_Å3": {"Sc": 12.5, "Mg": 6.7, "Zn": 25.9, "Al": 28.4}}, "ground_state": {"method": "r²SCAN", "program": "our DFT code", "energy_above_hull_meV_per_atom": 71, "magnetic_order": "none"}, "run_times": {"this_property": ["Our DFT code, r²SCAN single point with Bader charges (4 atoms, 2,860 k-points): 26 s on 4 vCPUs (AMD EPYC)."]}}